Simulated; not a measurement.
{"formula": "RbSrBr2Cl", "space_group": "Cmcm", "property": "band gap under pressure", "method": {"name": "r²SCAN+rVV10, from cells of slightly less and more volume with the shape and atoms relaxed, at 0 K", "program": "dft", "known_error": "In our tests of r²SCAN on nine mostly stiff crystals without moments, the gap's dE/d ln V was on average 1.0 eV from the measured one and its dE/dP 7 meV per GPa, though a soft crystal's error per GPa can be many times that."}, "notes": ["The remaining notes are on the crystal's structure and ground state.", "The gap of a halide in r²SCAN+rVV10 is typically 25 to 35% too narrow, by our tests."], "structure": {"cell": {"a": 4.452, "b": 14.485, "c": 10.643}, "sites": [["Rb", "4c", 0, 0.2633, 0.25], ["Sr", "4a", 0, 0, 0], ["Br", "8f", 0, 0.3622, 0.5578], ["Cl", "4c", 0, 0.9282, 0.25]], "relaxed_in": "r²SCAN+rVV10", "starting_structure": "a calculated one, made by putting other elements into a structure from the Materials Project or the Crystallography Open Database and relaxing it with the learned potential PET-OMat"}, "values": {"gap_slope_with_pressure_meV_per_GPa": null, "gap_slope_with_log_volume_eV": null, "least_direct_gap_slope_with_log_volume_eV": -2.51, "hydrostatic_bulk_modulus_GPa": 21.1}, "ground_state": {"method": "r²SCAN+rVV10", "program": "dft", "energy_above_hull_meV_per_atom": 19, "band_gap_eV": 5.22, "magnetic_order": "none"}, "notes_on_the_results": {"notes": ["With 2% less and more volume (steps of 0.02 in ln V), and the shape and atoms relaxed, the pressure changes by +0.45 and −0.40 GPa, which is a bulk modulus of 21.1 GPa. Each 1% of volume changes a by 0.28%, b by 0.54% and c by 0.18%.", "The r²SCAN+rVV10 gap changes by +39 meV when squeezed and by −50 meV when stretched. Those make no single slope, as the bottom of the conduction bands moves to another k-point when squeezed. The squeezed side alone gives a dE/d ln V of −1.97 eV and the stretched side −2.51, and neither counts as a result.", "The least direct gap changes by +50 meV when squeezed and by −50 meV when stretched, so its dE/d ln V is −2.51 eV and its dE/dP is 118.9 meV per GPa."]}, "run_times": {"this_property": ["r²SCAN+rVV10 relaxation in a fixed cell, 6 runs (10 atoms, 120 k-points): from 8 s (1 step) to 20 s (4 steps) on 16 vCPUs (Intel Xeon), summing to 79 s.", "r²SCAN+rVV10 single point with band energies, 3 runs (10 atoms, 45 k-points, bands at 54 k-points): 5 to 13 s each on 16 vCPUs (Intel Xeon), summing to 27 s.", "Together these used 28 vCPU-minutes."]}}